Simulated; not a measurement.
{"formula": "TiFeSi", "space_group": "P-62m", "property": "Bader charges", "method": {"name": "r²SCAN, with Bader's analysis of the density", "program": "our DFT code", "known_error": "In our tests on over 100 crystals, our DFT code's and VASP's mean charges of an element differed by 0.01 e in the median, and by about 0.3 e at most, in perchlorates, where our DFT code's match a calculation with all the electrons."}, "notes": ["Sites are numbered by element in the order of the structure's list, and are given only where an element's atoms differ by 0.05 e or more.", "A Bader charge is not an oxidation state: in a salt it's usually smaller, and in an alloy it also counts how the atoms share the space.", "Our own script averages the atoms' charges, and gives any maximum of the density on a bond between two like atoms of a non-metal or metalloid to those atoms.", "Electrons between the atoms, as in an electride, count as an atom's unless the density has a maximum there.", "The remaining notes are on the crystal's structure and ground state.", "r²SCAN can give a metal moments that are too large, or that the real one lacks, and can choose the wrong order."], "caution": "The crystal's structure or ground state is in some doubt; see the notes after the results.", "values": {"mean_charges_e": {"Ti": 1.38, "Fe": -0.33, "Si": -1.05}, "charges_of_unlike_sites_e": {"Si1": -0.65, "Si2": -1.25}, "mean_basin_volumes_Å3": {"Ti": 9.7, "Fe": 13.3, "Si": 16.5}}, "structure": {"cell": {"a": 6.411, "c": 3.334}, "sites": [["Ti", "3f", 0.408, 0, 0], ["Fe", "3g", 0.7458, 0, 0.5], ["Si", "1a", 0, 0, 0], ["Si", "2d", "1/3", "2/3", 0.5]], "relaxed_in": "r²SCAN", "starting_structure": "a calculated one from the Alexandria database"}, "ground_state": {"method": "r²SCAN", "program": "our DFT code", "energy_above_hull_meV_per_atom": 0, "magnetic_order": "antiferromagnetic"}, "notes_on_the_results": {"notes": ["The remaining notes are on the crystal's structure and ground state.", "A non-collinear magnetic order, of which none was calculated, is likely to be lower.", "In its magnetic order, a distortion strains the crystal by up to 0.6% and shifts atoms by up to 0.02 Å, which is averaged out in the structure that is given."]}, "run_times": {"this_property": ["Our DFT code, r²SCAN single point with Bader charges (18 atoms, 480 k-points, spin-polarised): 2.6 min on 16 vCPUs (AMD EPYC)."]}}